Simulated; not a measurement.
{"formula": "ZnInAsTe", "space_group": "R3m", "property": "large polarons", "method": {"name": "r²SCAN+rVV10, by Fröhlich's model and Feynman's solution of it, from the band masses, the Born charges and the vibrations at Γ, with the response to a field in r²SCAN", "program": "dft", "known_error": "In our tests on six simple semiconductors and halides, the electrons' coupling lay within 20% of the value that follows from measurements in five (listed by Devreese, arXiv:cond-mat/0004497) and was half of it in CuCl (whose measured phonon we took from memory), and holes, edges of d or f bands and compounds of Pb, Bi or Po weren't tested."}, "notes": ["Spin–orbit coupling is left out. Where the edge is made of the p, d or f levels of In or As or Te, it can change a mass severalfold, and the other values change with the mass.", "Masses are in electron masses, at the polar phonons' energy from each band edge, and α is the Fröhlich coupling. The model leaves out short-range forces, which can trap a carrier whatever its α.", "The remaining notes are on the crystal's structure and ground state.", "Without spin–orbit coupling, a narrow gap in r²SCAN+rVV10 of a compound of Sb, Te, Hg or Tl can be too wide as well as too narrow.", "With spin–orbit coupling a gap in r²SCAN+rVV10 is usually too narrow, so it needn't be nearer the real one than the gap without."], "caution": "Some of these results are doubtful; see the notes after them.", "values": {"electron_frohlich_coupling": 0.113, "electron_polaron_binding_meV": 2.9, "electron_polaron_mass_m_e": 0.055, "hole_frohlich_coupling": 0.366, "hole_polaron_binding_meV": 9.4, "hole_polaron_mass_m_e": 0.55, "mean_longitudinal_polar_phonon_meV": 26}, "structure": {"cell": {"a": 4.302, "c": 21.1}, "sites": [["Zn", "3a", 0, 0, 0], ["In", "3a", 0, 0, 0.4875], ["As", "3a", 0, 0, 0.1148], ["Te", "3a", 0, 0, 0.6226]], "relaxed_in": "r²SCAN+rVV10", "starting_structure": "a calculated one, made by putting other elements into a structure from the Materials Project or the Crystallography Open Database and relaxing it with the learned potential PET-OMat"}, "ground_state": {"method": "r²SCAN+rVV10", "program": "dft", "energy_above_hull_meV_per_atom": 10, "magnetic_order": "none"}, "notes_on_the_results": {"notes": ["ε∞ is 10.18 and ε₀ is 12.9, and 1/ε∞ − 1/ε₀, as a mean over directions, is 0.0209. The longitudinal polar modes that screen most lie between 21 and 30 meV.", "Electrons, at Γ: the conductivity mass is 0.054, and α uses ⟨√m⟩² = 0.054. Summed over the polar modes, α is 0.11, and with a mean phonon of 26 meV the length √(ħ/2mω) is 52.3 Å. The polaron is bound by 2.9 meV, and its mass is 0.055.", "Holes, at Γ: the conductivity mass is 0.52, and α uses ⟨√m⟩² = 0.57, over 3 bands. Summed over the polar modes, α is 0.37, and with a mean phonon of 26 meV the length √(ħ/2mω) is 16.1 Å. The polaron is bound by 9.4 meV, and its mass is 0.55. By direction and band, the masses run from about 0.050 to 1.9 or more, so one mass stands for them only roughly.", "With so narrow a calculated gap, ε∞ and a light band's mass can be far off, and the polarons' values with them."]}, "run_times": {"this_property": ["r²SCAN+rVV10 finite-difference Γ-point phonons with their ground state (4 atoms, 392 k-points): 4.2 min on 16 vCPUs (AMD EPYC).", "r²SCAN DFPT permittivity and Born charges with their ground state (4 atoms, 392 k-points, 5,776-point k-mesh for the field's response in a reduced basis): 18 min on 32 vCPUs (Intel Xeon).", "r²SCAN+rVV10 single point with band energies (4 atoms, 196 k-points, bands at 56 k-points): 16 s on 4 vCPUs (AMD EPYC).", "Together these used 11 vCPU-hours."]}}